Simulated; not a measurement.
{"formula": "V4O5F7", "space_group": "P1", "property": "electric field gradients and quadrupole couplings", "method": {"name": "r²SCAN+U (U = 1 eV on V)", "program": "dft", "known_error": "In our tests on 74 crystals, none a known magnet or with a U, 83 quadrupole couplings lay typically 10% from the measured ones, but small ones can be far off, and in four salts with nearly degenerate d orbitals Fe's Mössbauer splittings were mostly 1.6 to 3 times too large."}, "notes": ["The gradients are for atoms at rest. Vzz is the tensor's principal value of largest size. A coupling is the size of eQVzz/h, for the isotope's tabulated quadrupole moment Q (Stone, IAEA, INDC(NDS)-0833, 2021). A site's number counts its element's sites in the structure's order.", "The gradients are those of the magnetic state, whose order, uneven filling of the orbitals or slight distortion can give a site a gradient or an asymmetry that the structure's symmetry forbids. Where it makes a site's atoms differ, the largest is given. An NQR line leaves out the hyperfine field of that order, which would split it.", "The remaining notes are on the crystal's structure and ground state.", "In our tests on five chlorides and bromides, the gap in r²SCAN with a U was up to 1.5 eV too narrow. We have tested no fluoride, whose gap may be several eV too narrow.", "r²SCAN+U can choose the wrong magnetic order, or give one to a crystal that really has none.", "A U can give moments to a compound with one d electron that really has none, as it does the metal SrVO₃, and VO₂, whose ions really pair."], "caution": "Some of these results are doubtful; see the notes after them.", "values": {"sites": {"V1": {"Vzz_1e21_V_per_m2": -3.03, "asymmetry": 0.24, "Vzz_axis": "at 87° to its shortest bond (to O)", "isotope": "51V", "quadrupole_coupling_size_MHz": 3.8, "highest_NQR_line_MHz": 0.81}, "V2": {"Vzz_1e21_V_per_m2": -2.1, "asymmetry": 0.57, "Vzz_axis": "at 90° to its shortest bond (to O)", "isotope": "51V", "quadrupole_coupling_size_MHz": 2.64, "highest_NQR_line_MHz": 0.547}, "V3": {"Vzz_1e21_V_per_m2": 7.45, "asymmetry": 0.86, "Vzz_axis": "at 88° to its shortest bond (to O)", "isotope": "51V", "quadrupole_coupling_size_MHz": 9.37, "highest_NQR_line_MHz": 1.85}, "V4": {"Vzz_1e21_V_per_m2": 3.24, "asymmetry": 0.31, "Vzz_axis": "at 89° to its shortest bond (to O)", "isotope": "51V", "quadrupole_coupling_size_MHz": 4.07, "highest_NQR_line_MHz": 0.864}, "O1": {"Vzz_1e21_V_per_m2": -5.16, "asymmetry": 0.11, "isotope": "17O", "quadrupole_coupling_size_MHz": 3.19, "highest_NQR_line_MHz": 0.956}, "O2": {"Vzz_1e21_V_per_m2": -1.4, "asymmetry": 0.51, "isotope": "17O", "quadrupole_coupling_size_MHz": 0.868, "highest_NQR_line_MHz": 0.249}, "O3": {"Vzz_1e21_V_per_m2": 0.76, "asymmetry": 0.36, "isotope": "17O", "quadrupole_coupling_size_MHz": 0.47, "highest_NQR_line_MHz": 0.138}, "O4": {"Vzz_1e21_V_per_m2": -3.72, "asymmetry": 0.53, "isotope": "17O", "quadrupole_coupling_size_MHz": 2.3, "highest_NQR_line_MHz": 0.658}, "O5": {"Vzz_1e21_V_per_m2": -1.07, "asymmetry": 0.53, "isotope": "17O", "quadrupole_coupling_size_MHz": 0.664, "highest_NQR_line_MHz": 0.19}, "F1": {"Vzz_1e21_V_per_m2": 11.9, "asymmetry": 0.36}, "F2": {"Vzz_1e21_V_per_m2": 13.8, "asymmetry": 0.14}, "F3": {"Vzz_1e21_V_per_m2": 11.1, "asymmetry": 0.04}, "F4": {"Vzz_1e21_V_per_m2": 9.72, "asymmetry": 0.21}, "F5": {"Vzz_1e21_V_per_m2": 11.0, "asymmetry": 0.13}, "F6": {"Vzz_1e21_V_per_m2": 13.6, "asymmetry": 0.06}, "F7": {"Vzz_1e21_V_per_m2": 12.3, "asymmetry": 0.2}}}, "structure": {"cell": {"a": 5.098, "b": 5.27, "c": 8.97, "alpha": 73.26, "beta": 73.6, "gamma": 61.19}, "sites": [["V", "1a", 0, 0, 0], ["V", "1a", 0.1978, 0.258, 0.2529], ["V", "1a", 0.4217, 0.5326, 0.4969], ["V", "1a", 0.73, 0.7805, 0.7587], ["O", "1a", 0.0652, 0.6838, 0.588], ["O", "1a", 0.0667, 0.1113, 0.1708], ["O", "1a", 0.355, 0.8477, 0.9167], ["O", "1a", 0.3872, 0.4395, 0.3476], ["O", "1a", 0.8478, 0.9233, 0.8522], ["F", "1a", 0.4418, 0.8914, 0.3847], ["F", "1a", 0.5045, 0.1549, 0.6282], ["F", "1a", 0.5549, 0.2053, 0.0936], ["F", "1a", 0.5602, 0.6092, 0.6661], ["F", "1a", 0.885, 0.3504, 0.4332], ["F", "1a", 0.9267, 0.3872, 0.8755], ["F", "1a", 0.9827, 0.6569, 0.1475]], "relaxed_in": "r²SCAN+U (U = 1 eV on V)", "starting_structure": "a calculated one from the Materials Project"}, "ground_state": {"method": "r²SCAN+U", "program": "dft", "energy_above_hull_meV_per_atom": 14, "magnetic_order": "antiferromagnetic"}, "notes_on_the_results": {"notes": ["By Löwdin's projections, V1's d orbitals hold 3.12 electrons, and dxy + dx²−y² − (dxz + dyz)/2 − dz² is −0.22, with z along the axis of Vzz; V3's d orbitals hold 3.09 electrons, and dxy + dx²−y² − (dxz + dyz)/2 − dz² is +0.23, with z along the axis of Vzz; V4's d orbitals hold 3.10 electrons, and dxy + dx²−y² − (dxz + dyz)/2 − dz² is −0.10, with z along the axis of Vzz. These counts move charge from anions to cations, so they compare only between sites with like neighbours, and to about 0.03 electron. A positive imbalance makes Vzz more positive, but uneven p orbitals, which aren't counted, often outweigh it.", "Where the asymmetry is near 1, Vzz's sign and axis say little.", "The remaining notes are on the crystal's structure and ground state.", "Another structure of this formula, one from the Materials Project in space group P1 too but with its atoms arranged differently, lies 8 meV per atom below the crystal.", "The electrons with a U may settle in several states, and this is the lowest that a search found in this cell."]}, "run_times": {"this_property": ["r²SCAN+U single point with electric field gradients (32 atoms, 120 k-points, spin-polarised): 3.4 min on 16 vCPUs (AMD EPYC).", "r²SCAN+U single point (32 atoms, 120 k-points, spin-polarised): 4.1 min on 16 vCPUs (Intel Xeon).", "Together these used 2.0 vCPU-hours."]}}